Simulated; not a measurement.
{"formula": "ScWMoO6", "space_group": "P-31c", "property": "orbital make-up of the electronic states", "method": {"name": "r²SCAN+U (U = 3 eV on W and 2.7 eV on Mo), with Löwdin's projections of the states", "program": "our DFT code", "known_error": "In our tests on eleven compounds of Cr to Ni, VASP's U, which acts on other orbitals than our DFT code's, gave the d states 1 to 9 points more of the valence edge, in one made the lowest empty state another band's, and moved the d states' centre up by up to 0.4 eV and the anion's p down by up to 0.6 in the five where those were compared, while another choice of orbitals often changes a share by 10 to 60% of itself."}, "notes": ["Our DFT code projects the states on free atoms' orbitals, made orthogonal by Löwdin's method, and our own script averages over energy, so counts and shares are approximate.", "A shell's centre is the mean energy of the middle 80% of its filled states, over all its element's atoms, and its marks are the means around their 10% and 90% points. Its count includes its share of the bonds, so a formally empty shell has one too.", "What a shell has below the lowest energy that is counted, as in the 2s bands of N, O and F, is left out, so its count can be short.", "Energies are from the valence-band top, and states are counted down to −12 eV. A shell may have gaps between its marks, so its centre is a mean and needn't be a level. Weight in a distant band can pull a mark far out, and the centre too.", "The U lowers the filled states of the shell that it acts on and raises the empty ones, so these figures depend on its size.", "The shares of the highest filled and the lowest empty state are means over any states that are degenerate with them. Those within 0.3 eV can differ, since a flatter band nearby can outweigh that state.", "The rest of the states lies in shells that aren't named, such as most elements' outer s, or in no orbital, as between the atoms. Most metals' empty p shells aren't projected on, so their neighbours' counts and shares take in part of that weight.", "The d shell of Sc is wide enough to take in part of the neighbours' states, so its weight in the filled states can be too high.", "These states are calculated without spin–orbit coupling, which would split W 5d.", "The remaining notes are on the crystal's structure and ground state.", "The gap in r²SCAN+U may be too narrow, but a U on Mo or W can also open a gap in a crystal that is really a metal.", "r²SCAN+U can choose the wrong magnetic order, or give one to a crystal that really has none."], "structure": {"cell": {"a": 5.215, "c": 8.903}, "sites": [["Sc", "2c", "1/3", "2/3", 0.25], ["W", "2d", "2/3", "1/3", 0.25], ["Mo", "2b", 0, 0, 0], ["O", "12i", 0.0261, 0.3575, 0.6319]], "relaxed_in": "r²SCAN+U (U = 3 eV on W and 2.7 eV on Mo)", "starting_structure": "a calculated one from the Alexandria database"}, "values": {"filled_shells": {"Sc 3d": {"electrons_per_atom": 1.2, "centre_eV": -3.98, "lower_mark_eV": -6.0, "upper_mark_eV": -1.7}, "W 5d": {"electrons_per_atom": 3.0, "centre_eV": -5.42, "lower_mark_eV": -6.4, "upper_mark_eV": -2.8}, "Mo 4d": {"electrons_per_atom": 4.0, "centre_eV": -2.5, "lower_mark_eV": -5.9, "upper_mark_eV": -0.2}, "O 2p": {"electrons_per_atom": 4.9, "centre_eV": -3.64, "lower_mark_eV": -6.0, "upper_mark_eV": -1.7}}, "shares_within_0.3_eV_of_the_valence_band_top_percent": {"Mo 4d": 49, "O 2p": 44, "W 5d": 3, "Sc 3d": 2, "the rest": 2}, "shares_within_0.3_eV_of_the_conduction_band_bottom_percent": {"W 5d": 53, "O 2p": 19, "Mo 4d": 14, "Sc 3d": 9, "the rest": 5}, "shares_of_the_highest_filled_state_percent": {"O 2p": 48, "Mo 4d": 47, "W 5d": 3, "Sc 3d": 1, "the rest": 2}, "shares_of_the_lowest_empty_state_percent": {"W 5d": 52, "Mo 4d": 20, "O 2p": 14, "Sc 3d": 10, "the rest": 4}}, "ground_state": {"method": "r²SCAN+U", "program": "our DFT code", "energy_above_hull_meV_per_atom": 51, "magnetic_order": "antiferromagnetic"}, "run_times": {"this_property": ["Our DFT code, r²SCAN+U single point with density of states (18 atoms, 108 k-points, 1,008-point k-mesh for the density of states, spin-polarised): 44 s on 16 vCPUs (AMD EPYC)."]}}